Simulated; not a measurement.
{"formula": "Rb3Ag2MgF9", "space_group": "P-3m1", "property": "altermagnetism and spin splitting", "method": {"name": "r²SCAN", "program": "dft", "known_error": "Its classing of a given order agreed with a second analysis for all 137 antiferromagnets in our tests, so it is as sure as the calculated order and structure."}, "notes": ["These values belong to the calculated collinear order, which may well not be the real one, and another order would have others.", "The remaining notes are on the crystal's structure and ground state.", "r²SCAN can choose the wrong magnetic order, or give one to a crystal that really has none."], "caution": "The crystal's structure or ground state is in some doubt; see the notes after the results.", "values": {"is_altermagnet": false, "largest_spin_moment_within_a_sphere_μB": 0.46}, "structure": {"cell": {"a": 6.015, "c": 7.376}, "sites": [["Rb", "1a", 0, 0, 0], ["Rb", "2d", "1/3", "2/3", 0.336], ["Ag", "2d", "1/3", "2/3", 0.8236], ["Mg", "1b", 0, 0, 0.5], ["F", "3e", 0.5, 0, 0], ["F", "6i", 0.1563, 0.8437, 0.656]], "relaxed_in": "r²SCAN", "starting_structure": "a calculated one from the Alexandria database"}, "ground_state": {"method": "r²SCAN", "program": "dft", "energy_above_hull_meV_per_atom": 17, "magnetic_order": "antiferromagnetic"}, "notes_on_the_results": {"notes": ["In the calculated order, spins are opposed in 1/3 of the Ag–Ag pairs at 4.34 Å and in 1/3 at 5.90 Å. The real crystal's pattern can be another.", "It isn't an altermagnet, since a translation takes one spin's atoms to the other's, which makes the two spins' bands the same at every k-point. None of the orders that were searched is one.", "The remaining notes are on the crystal's structure and ground state.", "In its magnetic order, a distortion strains the crystal by up to 1.0% and shifts atoms by up to 0.03 Å, which is averaged out in the structure that is given.", "Without a U, the gap in r²SCAN of a compound with moments on an open d shell can be several times too narrow."]}}